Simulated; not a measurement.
{"formula": "AgHgAsS3", "space_group": "Cc", "property": "piezoelectric response", "method": {"name": "r²SCAN, from the Berry phases and stresses of strained cells, the Born charges and the vibrations at Γ, at 0 K", "program": "dft", "known_error": "In our tests of r²SCAN on three crystals like wurtzite, d₃₃ was 2 to 20% from the measured one, and a soft crystal's coefficients, or those whose electrons' and atoms' parts largely cancel, can be much further off."}, "notes": ["The coefficients are the independent ones of one domain, in Voigt's notation, with x along a and y in the plane of a and b. e is for a held strain, and d for a free crystal. Both change sign in the inverted crystal.", "The values leave out spin–orbit coupling.", "The remaining notes are on the crystal's structure and ground state.", "r²SCAN puts Cu's and Ag's filled d levels too high, so such a compound's gap is typically 0.6 to 1.1 eV too narrow, and can close."], "structure": {"cell": {"a": 6.701, "b": 11.339, "c": 7.848, "beta": 114.13}, "sites": [["Ag", "4a", 0, 0.0195, 0], ["Hg", "4a", 0.0231, 0.3189, 0.5332], ["As", "4a", 0.0278, 0.3528, 0.0485], ["S", "4a", 0.3953, 0.375, 0.1936], ["S", "4a", 0.4268, 0.0093, 0.1742], ["S", "4a", 0.469, 0.2855, 0.7377]], "relaxed_in": "r²SCAN", "starting_structure": "a measured one from the Crystallography Open Database"}, "values": {"largest_longitudinal_e_C_per_m2": 0.49, "largest_longitudinal_d_pC_per_N": 14.4, "largest_shear_d_pC_per_N": 32.4, "size_of_hydrostatic_d_pC_per_N": 4.0, "largest_longitudinal_g_mV_m_per_N": 71.7, "largest_thickness_coupling_k2_percent": 2.1, "largest_shear_thickness_coupling_k2_percent": null, "largest_clamped_film_e31f_C_per_m2": 0.58, "largest_harvesting_figure_GPa": 1.6, "e_C_per_m2": {"e11": 0.15, "e12": 0.07, "e13": 0.06, "e15": 0.14, "e24": 0.07, "e26": 0.06, "e31": -0.18, "e32": 0.15, "e33": -0.3, "e35": 0.36}, "d_pC_per_N": {"d11": 0.0, "d12": 1.2, "d13": 2.5, "d15": 12.3, "d24": 6.3, "d26": 5.3, "d31": -7.7, "d32": 9.6, "d33": -3.6, "d35": 32.4}, "elastic_constants_GPa": {"C11": 69.1, "C12": 28.2, "C13": 22.8, "C22": 70.8, "C23": 26.7, "C33": 45.8, "C44": 15.6, "C55": 13.6, "C66": 19.4, "C15": 5.0, "C25": -6.7, "C35": -6.6, "C46": -6.2}}, "ground_state": {"method": "r²SCAN", "program": "dft", "energy_above_hull_meV_per_atom": 4, "magnetic_order": "none"}, "notes_on_the_results": {"notes": ["The longitudinal e is largest in size along c, which is (x, y, z) = (−0.41, 0.00, 0.91), at −0.49 C/m². Of that, +0.02 comes from the electrons with the atoms held, and −0.51 from the atoms' shifts, to which the vibration at 99 cm⁻¹ (48% As, 33% S and 15% Ag, by kinetic energy) gives −0.37.", "A plate's most nearly longitudinal thickness vibration has a coupling k² of up to 2.1%, with the plate's normal along c, which is (x, y, z) = (−0.41, 0.00, 0.91). Along it, the static permittivity with the cell held is 23.0, and the stiffness against stretching is 55 GPa. A shear thickness vibration's k² is too unsure to count as a result, since a small error in the forces would change it by more than a quarter.", "In a film that its substrate holds in the plane, the transverse coefficient e₃₁,f, which is the charge on its faces for a stretch in the plane, is up to 0.58 C/m² in size, with the film's normal along (x, y, z) = (0.69, 0.00, 0.73). With that normal, e₃₁,f is −0.58 C/m² for a stretch along (x, y, z) = (0.73, 0.00, −0.69), against +0.06 for one across that. Of the −0.58, +0.47 comes from the electrons with the atoms held, and −1.05 from the atoms' shifts. The harvesting figure e₃₁,f²/ε is up to 1.6 GPa, with the normal along (x, y, z) = (0.71, 0.00, 0.70), where the film's relative permittivity is 24.1.", "In size, the largest longitudinal d is 14.4 pC/N, along (x, y, z) = (−0.51, 0.00, 0.86). The largest voltage coefficient g of a plate with electrodes on its faces, which is d over the free crystal's permittivity, both along its normal, is 71.7 mV m/N, along (x, y, z) = (−0.57, 0.00, 0.82). The largest shear coefficient of any cut is 32.4 pC/N in size, with the field along (x, y, z) = (0.02, 0.00, 1.00), and the shear in a plane that contains the field. The hydrostatic coefficient, which is the polarisation that an equal pressure on all sides gives, is 4.0 pC/N in size.", "Those oversensitive figures came out as follows: the shear k² 3.6%."]}, "run_times": {"this_property": ["r²SCAN DFPT Γ-point phonons, permittivity and Born charges with their ground state (12 atoms, 63 k-points, further k-points of its own for the field's response): 95 s on 16 vCPUs (AMD EPYC).", "r²SCAN DFPT Γ-point phonons with their ground state (12 atoms, 216 k-points): 1.8 min on 16 vCPUs (AMD EPYC).", "r²SCAN single point with Berry-phase polarisation, 5 runs (12 atoms, 5×5×5 k-mesh): 38 to 43 s each on 4 vCPUs (AMD EPYC), summing to 3.4 min.", "r²SCAN single point with Berry-phase polarisation, 4 runs (12 atoms, 5×5×5 k-mesh): 16 to 18 s each on 16 vCPUs (AMD EPYC), summing to 66 s.", "Together these used 86 vCPU-minutes."]}}